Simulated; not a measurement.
{"formula": "CaY3Ti4O12", "space_group": "P1", "property": "surface energy and band edges", "of": {"face": "(1 0 0)", "terminations": ["2 O, with O at 0.49 Å and CaTi2 at 1.07 Å beneath it as cut", "2 O, with O at 0.34 Å beneath it as cut"]}, "method": {"name": "r²SCAN+U (U = 1.4 eV on Ti) on a slab, with HSE06 for the band edges that are marked so", "program": "dft"}, "notes": ["The slab's two sides differ, so its energy and stress are their means, and any pair of numbers is in the order of the terminations.", "The slab is bare and stoichiometric. A learned potential (PET-OMat) chose its cut and starting positions, from which r²SCAN+U relaxed it, with its middle held.", "The remaining notes are on the crystal's structure and ground state.", "r²SCAN+U can choose the wrong magnetic order, or give one to a crystal that really has none.", "A U can give moments to a compound with one d electron that really has none, as it does the metal SrVO₃, and VO₂, whose ions really pair.", "With a U, an order of the d orbitals can distort a crystal far more than it really does."], "caution": "Some of these results are doubtful; see the notes after them.", "structure": {"cell": {"a": 5.355, "b": 5.631, "c": 7.667, "alpha": 89.85, "beta": 89.94, "gamma": 89.98}, "sites": [["Ca", "1a", 0, 0, 0], ["Y", "1a", 0.4662, 0.5074, 0.9986], ["Y", "1a", 0.5052, 0.3702, 0.5043], ["Y", "1a", 0.968, 0.8672, 0.5053], ["Ti", "1a", 0.4833, 0.9393, 0.7532], ["Ti", "1a", 0.4843, 0.9397, 0.249], ["Ti", "1a", 0.9883, 0.4352, 0.7537], ["Ti", "1a", 0.9877, 0.4359, 0.2501], ["O", "1a", 0.0998, 0.4756, 0.4961], ["O", "1a", 0.1874, 0.7451, 0.8003], ["O", "1a", 0.1966, 0.7422, 0.1983], ["O", "1a", 0.2998, 0.2571, 0.7993], ["O", "1a", 0.3094, 0.2428, 0.1979], ["O", "1a", 0.3671, 0.9809, 0.495], ["O", "1a", 0.5866, 0.8998, 0.0111], ["O", "1a", 0.6792, 0.6468, 0.3174], ["O", "1a", 0.6844, 0.6281, 0.6989], ["O", "1a", 0.7817, 0.1301, 0.3178], ["O", "1a", 0.7869, 0.1276, 0.6937], ["O", "1a", 0.8704, 0.4063, 0.0095]], "relaxed_in": "r²SCAN+U (U = 1.4 eV on Ti)", "starting_structure": "a calculated one from the Materials Project", "slab": {"atoms": 60, "thickness_A": 16.1, "surface_cell": {"a": 5.63, "b": 7.67, "gamma": 90.2}}}, "values": {"mean_surface_energy_J_per_m2": null, "ionisation_energy_eV": null, "electron_affinity_eV": null}, "ground_state": {"method": "r²SCAN+U", "program": "dft", "energy_above_hull_meV_per_atom": 0, "magnetic_order": "ferrimagnetic", "kind_of_order_is_decided_in_this_method": false}, "notes_on_the_results": {"notes": ["Those differ slightly, which adds to the error of any difference between the runs, and can by itself fail a check.", "The slab, or the cell that it's set against, may not have kept the crystal's state of spins and orbitals, since the slab has under a quarter of that cell's gap. So its figures are unreliable, and none is given as a value.", "The cut breaks 9.3 Ti–O (1.94 to 2.08 Å), 9.3 Y–O (2.23 to 2.51 Å) and 4.6 Ca–O (2.63 to 2.65 Å) bonds per nm², for the two new faces together.", "In the slab's middle, the orbitals that have a U started from the crystal's own filling. Near its faces they went on from a thinner slab's, which had started from that too. The free atoms were slightly shaken. Some or all of the outer Ti ions ended in another filling than the crystal's. The outer ions' other fillings weren't searched, and one may lie lower.", "The remaining notes are on the crystal's structure and ground state.", "The crystal's relaxation began in space group Pm with 20 atoms in the primitive cell, and didn't keep that symmetry.", "Against the structure on which the magnetic orders were first compared, the lowest one's relaxation shifts atoms by up to 0.09 Å."], "on_the_method": {"known_error": "None applies, since it gives no value."}}, "run_times": {"this_property": ["The learned potential PET-OMat, first guess at the structure, which DFT may not use (20 atoms): 8 s on 4 vCPUs (AMD EPYC).", "The learned potential PET-OMat, screening and relaxations of candidate slabs, 5 runs: from 66 s (at most 96 atoms, 1 face) to 7.3 min (at most 96 atoms, 15 faces) on 16 vCPUs, summing to 15 min.", "r²SCAN+U single point, 22 runs (spin-polarised): from 41 s (20 atoms, 144 k-points) to 61 min (60 atoms, 110 k-points, cell with vacuum) on 16 vCPUs, summing to 4.2 h.", "r²SCAN+U relaxation in a fixed cell, 6 runs (spin-polarised): from 76 s (20 atoms, 140 k-points, 8 steps) to 9.9 min (60 atoms, 35 k-points, cell with vacuum, 6 steps) on 16 vCPUs, summing to 36 min.", "r²SCAN+U relaxation in a fixed cell, with its SCF unconverged (60 atoms, 20 k-points, spin-polarised, cell with vacuum): 29 min on 16 vCPUs (Intel Xeon).", "r²SCAN+U relaxation in a fixed cell (60 atoms, 20 k-points, spin-polarised, cell with vacuum, 10 steps): 2.3 h on 32 vCPUs (Intel Xeon).", "r²SCAN+U relaxation in a fixed cell (60 atoms, 49 k-points, spin-polarised, cell with vacuum, 2 steps): 64 min on 16 vCPUs (Intel Xeon).", "r²SCAN+U single point, 3 runs (60 atoms, spin-polarised, cell with vacuum): from 49 min to 58 min (both of those: 80 k-points) on 32 vCPUs (Intel Xeon), summing to 2.6 h.", "r²SCAN+U single point, 2 runs (60 atoms, 20 k-points, spin-polarised, cell with vacuum): 23 to 34 min each on 16 vCPUs (Intel Xeon).", "HSE06 single point with band energies (20 atoms, 32 k-points, bands at 3 k-points, spin-polarised): 2.5 min on 16 vCPUs (AMD EPYC).", "r²SCAN+U single point with band energies, 2 runs (20 atoms, bands at 1 k-point, spin-polarised): 21 s (32 k-points) and 39 s (80 k-points) on 16 vCPUs (Intel Xeon).", "HSE06 single point, 2 runs (40 atoms, spin-polarised, cell with vacuum): 1.8 h (12 k-points) and 5.2 h (16 k-points) on 16 vCPUs (Intel Xeon).", "Together these used 390 vCPU-hours.", "These runs were for 8 cuts of its faces together."]}}